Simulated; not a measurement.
{"formula": "Cu2CdSnSe3S", "space_group": "Cm", "property": "dielectric response", "method": {"name": "r²SCAN perturbation theory, at 0 K", "program": "dft", "known_error": "In our tests against measurements, in r²SCAN, electronic permittivities were typically 5% off (81 crystals)."}, "notes": ["The remaining notes are on the crystal's structure and ground state.", "r²SCAN puts Cu's and Ag's filled d levels too high, so such a compound's gap is typically 0.6 to 1.1 eV too narrow, and can close."], "caution": "Some of these results are doubtful; see the notes after them.", "values": {"static_permittivity": null, "electronic_permittivity": null, "ionic_permittivity": null, "refractive_index": null, "principal_refractive_indices": null, "birefringence": null, "reflectance_below_the_gap": null, "electronic_polarisability_Å3_per_formula_unit": null, "static_permittivity_tensor": null, "electronic_permittivity_tensor": null, "born_charges_e": null, "infrared_active_frequencies_cm-1": null, "permittivity_that_each_adds": null, "other_optical_frequencies_cm-1": null, "highest_polar_longitudinal_frequency_cm-1": null}, "structure": {"cell": {"a": 8.172, "b": 8.185, "c": 6.962, "beta": 125.59}, "sites": [["Cu", "4b", 0, 0.2357, 0], ["Cd", "2a", 0.4854, 0, 0.4789], ["Sn", "2a", 0.9977, 0, 0.4849], ["Se", "2a", 0.6104, 0, 0.2018], ["Se", "4b", 0.1355, 0.2452, 0.7686], ["S", "2a", 0.0995, 0, 0.2129]], "relaxed_in": "r²SCAN", "starting_structure": "a calculated one from the Open Quantum Materials Database"}, "ground_state": {"method": "r²SCAN", "program": "dft", "energy_above_hull_meV_per_atom": 13, "magnetic_order": "none"}, "notes_on_the_results": {"notes": ["The k-mesh may be coarse for the vibrations. It wasn't refined further, since a small error in their forces would change the static permittivity by under 4%.", "The numbers that follow are only as calculated, and are too unsure to count as results. In r²SCAN the gap is only 0.07 eV, under our limit of 0.1 eV, below which the response to a field may not be converged.", "Electronic permittivity ε∞, with the ions held: 13.71 along b, and from 14.21 to 15.74 in the plane of a and c, with a mean of 14.55. Well below the gap and above the vibrations, the mean gives a refractive index of 3.815, and the birefringence is 0.265. The least direct gap is only 0.07 eV in r²SCAN, whose gaps are usually too narrow, so the electronic permittivity and the figures that follow from it may be too large. In our tests r²SCAN's ε∞ was 7% above measurement in GaAs, but 29% in Cu₂O, whose band edge has d states.", "Born charges in e, as means over directions: Cu +1.10 (principal values +0.86, +1.21 and +1.24), Cd +2.42 (principal values +2.08, +2.56 and +2.60), Sn +2.94, Se1 −1.87 (principal values −2.61, −1.74 and −1.27), Se2 −1.79 (principal values −2.51, −1.75 and −1.12), S −2.11 (principal values −3.03, −1.98 and −1.32).", "Static permittivity, with the ions free and the cell held: 17.1 along b, and from 17.6 to 18.3 in the plane of a and c, with a mean of 17.6. Of the 3.09 that the ions add to the mean permittivity, 0.57 comes from the vibration at 166 cm⁻¹ (kinetic energy 59% Se and 33% Cu), 0.41 from that at 165 cm⁻¹ (67% Se and 29% Cu) and 0.33 from that at 226 cm⁻¹ (54% Se and 43% Sn). The lowest vibration that adds 0.1 or more is at 126 cm⁻¹ (78% Cu), and adds 0.16. The polar vibrations' mean frequency, weighted by what each adds and taken over inverse squares, is 162 cm⁻¹. That leaves out those under 64 cm⁻¹, which together add only 0.07.", "Optical vibrations at Γ, without the longitudinal shift, run from 50 to 309 cm⁻¹, and number 21. The lowest optical vibration's kinetic energy is 32% Cd, 31% Cu and 28% Se, and the highest one's 84% S and 15% Sn. With the field that a long polar wave brings, the highest frequency in any direction is 317 cm⁻¹.", "Spin–orbit coupling closes the gap in r²SCAN, so these values, which leave it out, may be far off."]}, "run_times": {"this_property": ["r²SCAN DFPT Γ-point phonons, permittivity and Born charges with their ground state (8 atoms, 200 k-points, 7×7×7 k-mesh for the density and further k-points of its own for the field's response): 2.7 min on 16 vCPUs (AMD EPYC)."]}}